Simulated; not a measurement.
{"film": "amorphous Ga–Zn oxide (Ga:Zn = 1:2)", "defect": "one H in an oxygen vacancy", "method": "Plane-wave PAW DFT in VASP 6.6.1, with the potentials In_d, Ga_d_GW, Zn, O and H, at 450 eV, in a periodic amorphous cell of about 72 metal atoms, made self-consistent at the one k-point (¼, ¼, ¼). Each run begins with a rough one in PBEsol, which in a charged cell gives a BRMIX warning, as it starts from neutral atoms. Every run is a single point at a structure that r²SCAN relaxed in our DFT code, in a cell that a learned potential had quenched. A defect's structure is a minimum from a search about one site. It needn't be the lowest there, nor its charge the stable one. The cell has one defect for about 100 O, and a uniform background cancels any charge. Its O are matched to the perfect film's by the least movement, which also names any vacant site, and a distance from the defect is from the nearest of that site and its H. r²SCAN and LAK are meta-GGAs, and HSE06 is a screened hybrid. A shift is a core electron's binding energy, as XPS sees it, less its element's mean in the perfect cell. An initial-state shift has no hole, and is that of the depth of r²SCAN's 1s level, for the metals too. A shift with the hole comes from the cost in total energy of taking an electron from one atom's O 1s, In 3d, Ga 2p or Zn 2p shell and out of the cell, while the valence electrons relax, without spin, and the atoms and the other core electrons are held. That cost less the 1s level's depth is set against its mean over eight O, or two atoms of that metal, drawn at random from the perfect cell, and the difference is added to the initial-state shift. A defect's cell is aligned with the perfect one on the levels of the half of the atoms that lie furthest from the defect. The atoms described are any hydroxyl's O, the nearest metal to any H on metal and, where electrons are trapped, the nearby metal or pair of metals whose spheres gain most s electrons in r²SCAN. Beside an H, those must also match the metals that hold the electrons in our DFT code. If that leaves no O or no metal, the most changed one is added, which is that within 4 Å whose 1s level the defect moves most, up or down. In, Ga and Zn count as bonded to O within 2.65, 2.35 and 2.5 Å, and to H within 2.45, 2.2 and 2.25, and H to O within 1.3.", "film's_making": "The film is modelled by 7 cubic, periodic and stoichiometric cells of 156 atoms, with no surface and no hydrogen of their own. A learned potential cooled each from a melt, at 30 K/ps from 1,900 to 700 K, at no pressure. Most compositions were cooled more slowly, but those like this one then tend to crystallise. 1 more of this film's cells was dropped for beginning to crystallise. r²SCAN relaxed the cells to zero pressure, though a cube keeps a shear stress of about 1 GPa, and aged them: it put a vacancy (neutral, and +2) or a proton at each O, or a hydride beside each metal atom, relaxed, undid that and relaxed again, and kept any form that was over 0.04 eV lower with no O–O or metal–metal bond. A wider search can still find lower ones. A sputtered or ALD film isn't made so, and its structure may differ.", "known_errors": "An initial-state shift can have the wrong sign beside a defect: in our first 450 or so defects, r²SCAN's hole added 0.4 to 1.0 eV at a hydroxyl, and took 0.3 to 1.0 eV from a metal with trapped electrons, 0.2 ± 0.1 from a hydride's metal and 0.1 ± 0.2 from an O beside a vacancy. Beside a charged defect that was alone, with no free carriers, the shifts would be roughly 0.2 eV higher for each positive charge and lower for each negative one, which can be 100% of them, and that isn't added. The few drawn atoms leave the zero of the shifts with a hole unsure by about 0.04 eV, or 8% of a shift of 0.5 eV. In five defects' cells, a cutoff of 600 eV or four k-points moved r²SCAN's shifts by at most 0.01 eV, or 2% of their mean size. Between gases, such shifts were within about 5% of those of PySCF with all electrons, though each metal had only two or three gases. No larger cell was tried, and no second code has repeated a film.", "lab_check": "Against hydroxyls' measured O 1s shifts in eight crystalline hydroxides and oxyhydroxides, r²SCAN's were 14% (0.16 eV) off on average, mostly too small, which passes our bar of 25%. LAK's and HSE06's were 12% off. In amorphous InGaZnO₄, ZnGa₂O₄ and ZnAl₂O₄, seven separations of O 1s from a metal's line, less the same in that metal's own oxide, were 92% (0.23 eV) off in r²SCAN, which misses that bar, though the sources themselves scatter by 0.1 to 0.3 eV. The shifts of metal–metal bonds in GaSe and InSe had the right sign and were 33% too small, but are too few for a test. No shift at a vacancy or a hydride was checked.", "series": "XPS shifts: single H atoms in oxygen vacancies in amorphous Ga–Zn oxide (Ga:Zn = 1:2)", "cell": {"name": "cell 4, site 104", "atoms_with_no_defect": "Ga24 Zn48 O84", "side_Å": 12.56, "film's_density_g/cm³": 5.14}, "charge": "−1", "hydrogen_is": "H on metal", "metals_about_the_vacant_site_in_the_perfect_film": "Zn4", "atoms_within_4_Å_of_the_defect_or_described_below,_by_their_numbers_in_this_cell,_xyz_in_Å": "the vacant site: 2.02 0.25 1.63; H 155: 0.00 0.00 0.00; Zn 41: 3.09 -0.19 0.70; Zn 40: 0.25 0.08 1.54; Zn 62: 2.77 0.27 3.06; Zn 49: 1.86 2.14 0.85; O 89: 2.72 1.35 -0.67; O 93: 0.12 2.14 1.86; O 118: 1.97 1.61 4.20; O 145: 0.31 -2.93 0.55; O 122: 4.99 0.67 0.78; O 124: -0.44 -1.27 2.82; O 78: 3.43 -1.91 -0.19; O 88: -2.43 -2.07 0.09; O 101: 3.51 -1.23 4.19; Zn 51: -2.34 -1.61 1.94; Zn 37: 1.01 3.09 3.38; O 87: 4.59 1.17 3.82; O 108: 2.47 -3.24 2.24; O 99: 2.34 3.82 1.81; Ga 20: -1.19 -3.36 -0.38; Zn 71: 2.21 1.60 -2.58; Zn 34: 0.49 -3.04 2.58; Ga 18: 5.43 1.69 2.32; Ga 12: 2.05 -3.16 0.02; O 112: 0.45 1.39 -3.51; O 80: -2.65 1.76 -2.16; Ga 0: 3.95 -2.75 3.25; Zn 66: 4.61 1.68 -0.95; O 75: -3.79 1.10 0.47; O 121: 2.36 -0.47 -3.18", "about_this_form": ["A wider search in r²SCAN has since found a lower form at this site and charge.", "Its H is bonded as at charge +1, and metals nearby trap the two further electrons. Except in Ga-rich films with no In, such forms nearly always lie over their site's form at +1 in HSE06, even with the Fermi level at the conduction edge."], "atoms": [{"line": "O 1s of atom 124", "is": "the most changed O within 4 Å", "neighbours_(and_how_many_O_each_metal_has)": "Zn at 1.88 Å (4 O), Zn at 1.98 Å (2 O), Zn at 2.01 Å (4 O), Zn at 2.12 Å (4 O)", "from_the_defect_Å": 3.12, "in_the_perfect_film": "Zn at 1.87 Å (3 O), Zn at 1.89 Å (4 O), Zn at 2.03 Å (4 O), Zn at 2.16 Å (4 O)", "moved_from_there_Å": 0.08, "initial-state_shift_in_r²SCAN_eV": 0.4, "of_which_the_change_from_the_perfect_film_eV": -0.42, "shift_with_the_hole_eV": {"r²SCAN": 0.12, "LAK": 0.11, "HSE06": 0.12}}, {"line": "Zn 2p of atom 40", "is": "the nearest metal to an H on metal", "neighbours": "O at 1.98 and 2.10 Å; H at 1.56 Å; nearest metal Zn at 2.71 Å", "from_the_defect_Å": 1.56, "in_the_perfect_film": "O at 1.87, 1.89 and 1.95 Å; nearest metal Zn at 2.85 Å", "moved_from_there_Å": 0.74, "initial-state_shift_in_r²SCAN_eV": 0.7, "of_which_the_change_from_the_perfect_film_eV": -0.23, "shift_with_the_hole_eV": {"r²SCAN": 0.07, "LAK": 0.03, "HSE06": 0.01}}, {"line": "Zn 2p of atom 62", "is": "a metal with a share of the trapped electrons", "neighbours": "O at 1.93, 2.02 and 2.17 Å; nearest metal Zn at 2.43 Å", "from_the_defect_Å": 1.61, "in_the_perfect_film": "O at 1.90, 1.92, 1.93 and 2.02 Å; nearest metal Zn at 2.87 Å", "moved_from_there_Å": 0.29, "s_electrons_gained_in_r²SCAN": 0.07, "initial-state_shift_in_r²SCAN_eV": 0.56, "of_which_the_change_from_the_perfect_film_eV": 0.65, "shift_with_the_hole_eV": {"r²SCAN": -0.17, "LAK": -0.21, "HSE06": -0.23}}, {"line": "Zn 2p of atom 41", "is": "a metal with a share of the trapped electrons", "neighbours": "O at 1.97, 2.09 and 2.10 Å; nearest metal Zn at 2.43 Å", "from_the_defect_Å": 1.48, "in_the_perfect_film": "O at 1.89, 1.92, 2.02 and 2.03 Å; nearest metal Zn at 2.74 Å", "moved_from_there_Å": 0.49, "s_electrons_gained_in_r²SCAN": 0.07, "initial-state_shift_in_r²SCAN_eV": 0.7, "of_which_the_change_from_the_perfect_film_eV": 0.64, "shift_with_the_hole_eV": {"r²SCAN": 0.05, "LAK": 0.03, "HSE06": 0.01}}], "other_atoms_within_4_Å": {"columns": "the atom (and its neighbours), its distance from the defect in Å, its initial-state shift in r²SCAN, and the change in that from the perfect film, in eV", "rows": ["Zn 49 (3 O, was 4 O) 2.05 0.90 0.36", "O 89 (Zn4) 2.64 0.04 -0.06", "O 93 (Zn4) 2.69 -0.07 -0.32", "O 118 (Zn4) 2.90 -0.57 -0.16", "O 145 (Ga2Zn) 3.00 -0.17 -0.20", "O 122 (Ga2Zn2) 3.12 -0.13 -0.15", "O 78 (GaZn3) 3.16 0.38 -0.06", "O 88 (GaZn2) 3.19 0.01 -0.08", "O 101 (GaZn3) 3.30 0.17 -0.26", "Zn 51 (4 O) 3.44 0.16 -0.10", "Zn 37 (4 O) 3.48 -0.25 -0.15", "O 87 (GaZn3) 3.49 -0.12 -0.23", "O 108 (Ga2Zn2) 3.57 0.06 -0.14", "O 99 (Zn4) 3.58 0.28 -0.23", "Ga 20 (4 O) 3.59 -0.05 -0.06", "Zn 71 (5 O) 3.76 -0.52 0.06", "Zn 34 (4 O) 3.76 -0.16 -0.15", "Ga 18 (4 O) 3.76 -0.18 -0.14", "Ga 12 (5 O) 3.77 0.12 -0.06", "O 112 (Ga2Zn) 3.80 -0.24 -0.09", "O 80 (Ga2Zn) 3.85 -0.03 0.00", "Ga 0 (4 O) 3.92 0.01 -0.07", "Zn 66 (4 O) 3.92 0.05 -0.12", "O 75 (Ga3) 3.97 0.40 -0.01", "O 121 (GaZn3) 3.99 -0.40 0.13"]}, "initial-state_shifts_in_r²SCAN_of_the_cell's_83_O": {"mean_change_from_the_perfect_film_of_the_16_within_4_Å_eV": -0.14, "greatest_eV": {"here": 0.65, "at_the_same_sites_in_the_perfect_film": 0.81}, "number_over_+0.8_eV": {"here": 0, "at_the_same_sites_in_the_perfect_film": 1}}, "rough_addition_to_the_shifts_beside_the_defect_if_it_were_alone,_with_no_background_or_free_carriers,_as_a_point_charge_in_the_film's_calculated_static_permittivity_eV": -0.25, "mean_seconds_for_one_hole_on_16_vCPUs,_with_the_last_two_starting_from_r²SCAN's_orbitals": {"the start in PBEsol": 306, "r²SCAN": 294, "LAK": 328, "HSE06": 2535}, "run_times": ["r²SCAN ground state, with core levels and field gradients, in VASP, 2 runs (156 atoms): 408 to 521 s each on 16 vCPUs (AMD EPYC, Intel Xeon).", "single points with a core hole in r²SCAN, then LAK, then HSE06, in VASP, 4 runs (156 atoms): 3,135 to 3,827 s each on 16 vCPUs (AMD EPYC, Intel Xeon).", "LAK ground state, with core levels and field gradients, in VASP (156 atoms): 838 s on 16 vCPUs (AMD EPYC).", "HSE06 ground state, with core levels and field gradients, in VASP (156 atoms): 3,013 s on 16 vCPUs (Intel Xeon)."]}